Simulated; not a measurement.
{"formula": "Ho2CdGe2", "space_group": "P4/mbm", "property": "surface energy and work function", "of": {"face": "(1 0 0)", "terminations": ["Cd, with Ge at 0.88 Å beneath it as cut", "Ge, with Ho at 0.41 Å beneath it as cut"]}, "method": {"name": "r²SCAN on a slab", "program": "our DFT code", "known_error": "In our r²SCAN tests, work functions were 0.2 eV too low on average and up to 0.7 (37 faces of 16 crystals), and five elements' mean surface energies within 21% of measurement; compounds' are untested."}, "notes": ["The surface stress is rough: in our test on one face of a metal, it went from 0.8 to 1.9 N/m with the mesh and the thickness.", "The slab's two sides differ, so its energy and stress are their means, and any pair of numbers is in the order of the terminations.", "The slab is bare and stoichiometric. A learned potential (PET-OMat) chose its cut and starting positions, from which r²SCAN relaxed it, with its middle held. A reconstruction may have been missed, and no other thickness was tried.", "The remaining notes are on the crystal's structure and ground state.", "Ho is calculated as trivalent, with its 4f electrons held in the core, so their moment and levels are left out. Its PAW file is pslibrary's, regenerated with an added f projector that was set by agreement with VASP."], "values": {"mean_surface_energy_J_per_m2": 1.18, "work_function_eV": [4.27, 3.85], "mean_tensile_surface_stress_averaged_over_directions_N_per_m": 0.7, "outer_atoms_move_out_from_slab_middle_A": [{"Cd": -0.05}, {"Ge": -0.09}]}, "structure": {"cell": {"a": 7.248, "c": 4.156}, "sites": [["Ho", "4g", 0.1784, 0.6784, 0], ["Cd", "2b", 0, 0, 0.5], ["Ge", "4h", 0.3785, 0.8785, 0.5]], "relaxed_in": "r²SCAN", "starting_structure": "a calculated one from the Open Quantum Materials Database", "slab": {"atoms": 20, "thickness_A": 14.5, "surface_cell": {"a": 4.16, "b": 7.25, "gamma": 90.0}}}, "ground_state": {"method": "r²SCAN", "program": "our DFT code", "energy_above_hull_meV_per_atom": 0, "magnetic_order_without_4f_moments": "none"}, "notes_on_the_results": {"notes": ["The cut breaks 13.3 Ho–Cd (3.38 Å), 13.3 Ho–Ge (3.04 Å), 6.6 Cd–Ge (2.88 Å), 3.3 Ge–Ge (2.49 Å) and 3.3 Ho–Ho (3.66 Å) bonds per nm², for the two new faces together.", "Another cut of this face gives 1.18 J/m²."]}, "run_times": {"this_property": ["The learned potential PET-OMat, first guess at the structure, which DFT may not use (10 atoms): 8 s on 4 vCPUs (Intel Xeon).", "The learned potential PET-OMat, screening and relaxations of candidate slabs, 4 runs (at most 112 atoms): from 25 s (1 face) to 2.3 min (11 faces) on 16 vCPUs, summing to 3.9 min.", "Our DFT code, r²SCAN relaxation in a fixed cell, 5 runs (cell with vacuum): from 31 s (30 atoms, 36 k-points, 6 steps) to 1.9 min (30 atoms, 36 k-points, 5 steps) on 16 vCPUs, summing to 5.8 min.", "Our DFT code, r²SCAN single point, 9 runs: from 7 s (10 atoms, 1,024 k-points) to 2.7 min (40 atoms, 52 k-points, cell with vacuum) on 16 vCPUs, summing to 8.5 min.", "Together these used 4.9 vCPU-hours.", "These runs were for 5 cuts of its faces together."]}}